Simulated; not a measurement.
{"formula": "NaCa3Mg3FeSi8O24", "space_group": "P2", "property": "magnetic ground state among collinear orders", "method": {"name": "r²SCAN+U (U = 2.5 eV on Fe)", "program": "dft", "known_error": "On oxides and halides with a U in our tests, it told rightly whether a magnet has a net moment or is an antiferromagnet in 158 of 184, missed measured ordered moments by 0.3 μB on average, and gave an order to 10 of 11 that really have none. Its competing phases and elements may have used any of our builds. Put on one zero, their energies agreed within 0.13 meV per atom in nine of ten, but about one magnetic run in fifty ended in another state."}, "notes": ["The moments are spins alone, and a site's is that within a sphere whose radius is about 0.4 of its atom's shortest bond.", "A label such as O6 counts that element's sites, in the structure's order.", "In our tests on oxides, the gap in r²SCAN with a U missed measured ones by 0.5 eV on average, and was about as often too wide as too narrow."], "caution": "Some of these results are doubtful; see the notes after them.", "values": {"magnetic_order": "ferromagnetic", "kind_of_order_is_decided_in_this_method": false, "net_moment_μB_per_formula_unit": 5.0, "magnetisation_T": 0.13, "site_moments_μB": {"Fe": 4.02, "O6": 0.08, "O8": 0.05, "O10": 0.1}, "list_of_orders": [{"order": "parallel spins", "energy_meV_per_magnetic_atom": 0}, {"order": "spins opposed in none of the Fe–Fe pairs at 5.27 Å, all at 8.88 Å and all at 9.68 Å", "energy_meV_per_magnetic_atom": 0.0}, {"order": "spins opposed in none of the Fe–Fe pairs at 5.27 Å, none at 8.88 Å and all at 9.68 Å", "energy_meV_per_magnetic_atom": 0.0}, {"order": "spins opposed in none of the Fe–Fe pairs at 5.27 Å, all at 8.88 Å and none at 9.68 Å", "energy_meV_per_magnetic_atom": 0.0}, {"order": "spins opposed in all of the Fe–Fe pairs at 5.27 Å, none at 8.88 Å and none at 9.68 Å", "energy_meV_per_magnetic_atom": 0.2}]}, "structure": {"cell": {"a": 5.268, "b": 8.883, "c": 9.68, "beta": 105.13}, "sites": [["Na", "1a", 0, -0.0006, 0], ["Ca", "1b", 0, 0.8972, 0.5], ["Ca", "1c", 0.5, 0.394, 0], ["Ca", "1d", 0.5, 0.495, 0.5], ["Mg", "1a", 0, 0.6047, 0], ["Mg", "1b", 0, 0.2868, 0.5], ["Mg", "1d", 0.5, 0.1058, 0.5], ["Fe", "1c", 0.5, 0.7996, 0], ["Si", "2e", 0.1942, 0.288, 0.2118], ["Si", "2e", 0.1948, 0.605, 0.713], ["Si", "2e", 0.304, 0.1041, 0.7879], ["Si", "2e", 0.3075, 0.7913, 0.2863], ["O", "2e", 0.1019, 0.6809, 0.3488], ["O", "2e", 0.1017, 0.2126, 0.851], ["O", "2e", 0.2048, 0.4474, 0.1378], ["O", "2e", 0.2077, 0.4465, 0.6396], ["O", "2e", 0.2221, 0.1074, 0.6162], ["O", "2e", 0.232, 0.7801, 0.1144], ["O", "2e", 0.2765, 0.2838, 0.3839], ["O", "2e", 0.281, 0.6144, 0.8854], ["O", "2e", 0.2917, 0.9483, 0.3612], ["O", "2e", 0.2992, 0.9421, 0.8604], ["O", "2e", 0.3961, 0.7147, 0.6473], ["O", "2e", 0.4044, 0.1834, 0.1491]], "relaxed_in": "r²SCAN+U (U = 2.5 eV on Fe)", "starting_structure": "a calculated one from the Materials Project"}, "ground_state": {"method": "r²SCAN+U", "program": "dft", "energy_above_hull_meV_per_atom": 0}, "notes_on_the_results": {"notes": ["By their coarse meshes of k-points, the list's energies can be several meV off.", "The lowest orders that were compared lie within 1 meV per magnetic atom of each other, so in this method the crystal would order only below about 10 K, if at all, unless other pairs of spins couple more strongly.", "The magnetic order is undecided, since the lowest states are too close to rank with confidence. One of them has opposed spins and no net moment, and the values are for another.", "This is the lowest state found from nine collinear starts. The list's distances and energies, per Fe, are from rougher runs with fewer k-points, on the structure relaxed from parallel spins. With the full k-points, and relaxed only where that promised a gain, the best other state lies within 0.1 meV per Fe of it. The gap depends on the order: in r²SCAN+U and on the same k-points, another state, with opposed spins and no net moment, has a gap that is 0.09 eV wider. The list leaves out further states, from +0.2 up."]}}